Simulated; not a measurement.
{"reaction": "SiMe3(OH) → SiMe3 + OH", "what": "Loss of OH from hydroxytrimethylsilane as a radical, in the gas", "ligands": {"Me": "methyl", "OH": "hydroxo"}, "about": "Each species is calculated as one uncharged molecule in vacuum, in its lowest form found, whatever its form in a real solid, liquid or vapour. Molecules are chosen to fill series, and some have never been made.", "series": ["Loss of OH from MMe3(OH) as a radical, in the gas", "Loss of X from SiMe3X as a radical, in the gas", "Loss of OH from Si(OH)Z3 as a radical, in the gas", "Loss of OH from Si(OH)ₙMe₄₋ₙ as a radical, in the gas"], "method": {"program": "The DFT code, in Gaussian basis sets, with all electrons and scalar relativity (X2C).", "structures": "Shapes, conformers and spins were searched with the learned potential OrbMol-v2. The lowest few of each spin were then relaxed in PBE0-D3(BJ), which also gave the harmonic vibrations. That used x2c-TZVPPall on C and H, and the energies' basis on other atoms.", "energies": "Single points on those structures, each with a search for lower electronic states, in x2c-TZVPPall (quadruple zeta from K on) with added diffuse functions, and with no counterpoise correction. Open shells are unrestricted, and so is a singlet where that lowers it. Each species has the spin that is lowest in ωB97M-V, which is the main method. ωB97M(2) is a double hybrid.", "CCSD(T)": "On restricted Hartree–Fock orbitals, in x2c-TZVPPall, plus MP2's change on going to x2c-QZVPPall with added diffuse functions. Hf to Hg instead have cc-pwCVTZ-PP and cc-pwCVQZ-PP, with core potentials. The valence is correlated, with any shells just under it, and the rest is frozen. It isn't extrapolated to a complete basis.", "thermal_terms": "An ideal gas at 1 bar, of rigid rotors with PBE0-D3(BJ)'s unscaled harmonic vibrations. The entropy of modes under about 100 cm⁻¹ is damped by Grimme's formula. Only one conformer counts, so entropies and free energies of floppy molecules are rough. All the methods share these terms, and the spin–orbit shift.", "charges_and_bond_orders": "Intrinsic charges and spin populations come from the DFT code's own form of intrinsic atomic orbitals, and bond orders are Wiberg–Mayer indices in similar orbitals.", "spin_orbit_coupling": "Only degenerate radicals' first-order lowering is counted, from their PBE0 orbitals, or for a free atom from the DFT code's built-in PBE atom."}, "check_against_measurements": "This reaction counts as unchecked, as the check had too few cases like it. On 36 measured main-group bond enthalpies (nearly all to H, halogens or alkyls, and none of them to Ga or In), ωB97M-V is off by a mean of 10 kJ/mol (3.1%), and passes the marks that were set beforehand.", "check_of_the_search": "Of 139 random reactions that were searched again, with 2.5 times the effort and other random starts, 0 of 263 species and 2 of 32 saddles came out over 4 kJ/mol lower. The largest fall in a barrier was 41 kJ/mol (13%). The reaction enthalpies moved by a mean of 0.1 kJ/mol (0.04%). That leaves out 1 whose repeat hadn't ended.", "products_less_reactants": {"enthalpy_at_298_K_kJ_per_mol": {"ωB97M-V": 550.5, "PBE0-D3(BJ)": 521.0, "r²SCAN-D4": 522.1, "ωB97M(2)": 549.1, "CCSD(T)": 545.2}, "agreement": "The 5 values agree on its sign. They span 29 kJ/mol, or 5% of ωB97M-V's.", "its_parts_kJ_per_mol": {"ωB97M-V electronic energy": 563.1, "spin–orbit shift": -0.8, "PBE0-D3(BJ) zero-point energy": -16.9, "heating to 298 K": 5.1}, "PBE0-D3(BJ)_entropy_at_298_K_J_per_mol_K": 150, "ωB97M-V_Gibbs_energy_at_1_bar_kJ_per_mol": {"298 K": 506, "500 K": 475, "700 K": 445}, "D3(BJ)_dispersion's_part_of_PBE0's_value_kJ_per_mol": 4.0}, "the_broken_bond_in_PBE0-D3(BJ)": {"ligand": "OH", "distances_Å": {"Si–O": 1.661}, "bond_order": 0.79, "relaxed_force_constant_N_per_m": 433, "ligand's_intrinsic_charge_e": -0.47, "ligand's_Bader_charge_e": -0.83, "electronic_energy_to_part_the_unrelaxed_fragments_kJ_per_mol": 534, "their_relaxation_afterwards_kJ_per_mol": {"the rest": -1, "the ligand": -1}}, "ceilings_on_the_rate": {"method": "A rough ceiling, as no path was searched: the equilibrium constant, times the rate at which the two products would rejoin if every collision of hard spheres 5 Å across did so, and at most kT/h. A barrier to rejoining, a change of spin or the need to line up makes the real rate lower, perhaps by powers of ten. It's the forward rate alone, in the high-pressure limit, so a small molecule at a reactor's pressure can be far slower, and a surface far faster. The rates aren't checked against measurements, and an error of 10 kJ/mol changes one 8-fold at 300 °C. The methods share their entropies, whose error can be tenfold too, and isn't in the spread.", "200 °C": {"log10_of_the_rate_per_s": {"ωB97M-V": -42.9, "PBE0-D3(BJ)": -39.6, "r²SCAN-D4": -39.8, "ωB97M(2)": -42.7, "CCSD(T)": -42.3}, "spread_across_methods_in_powers_of_ten": 3.2, "in_ωB97M-V": {"set_by": "the products' parting", "ΔH_kJ_per_mol": 550, "log10_of_the_prefactor_of_exp(−ΔH/RT)_per_s": 17.9}}, "300 °C": {"log10_of_the_rate_per_s": {"ωB97M-V": -32.3, "PBE0-D3(BJ)": -29.7, "r²SCAN-D4": -29.7, "ωB97M(2)": -32.2, "CCSD(T)": -31.9}, "spread_across_methods_in_powers_of_ten": 2.7, "in_ωB97M-V": {"set_by": "the products' parting", "ΔH_kJ_per_mol": 550, "log10_of_the_prefactor_of_exp(−ΔH/RT)_per_s": 17.8}}, "400 °C": {"log10_of_the_rate_per_s": {"ωB97M-V": -24.9, "PBE0-D3(BJ)": -22.6, "r²SCAN-D4": -22.7, "ωB97M(2)": -24.8, "CCSD(T)": -24.5}, "spread_across_methods_in_powers_of_ten": 2.3, "in_ωB97M-V": {"set_by": "the products' parting", "ΔH_kJ_per_mol": 549, "log10_of_the_prefactor_of_exp(−ΔH/RT)_per_s": 17.7}}}, "species": [{"species": "SiMe3(OH)", "name": "hydroxytrimethylsilane", "formula": "C3H10OSi", "spin": "singlet", "starts_relaxed": {"by the learned potential": 24, "by DFT, until clearly higher": 1}, "in_PBE0-D3(BJ)": {"bonds_to_the_centre": [{"ligand": "Me", "count": 3, "distances_Å": {"Si–C": 1.87}, "bond_order": 0.85, "relaxed_force_constant_N_per_m": 286, "ligand's_intrinsic_charge_e": -0.32}, {"ligand": "OH", "count": 1, "distances_Å": {"Si–O": 1.661}, "bond_order": 0.79, "relaxed_force_constant_N_per_m": 433, "ligand's_intrinsic_charge_e": -0.47}], "angles_degrees": {"C–Si–C": [109, 111], "C–Si–O": [105, 110]}, "centre's_charge_e": {"intrinsic": 1.41, "Bader": 2.97}, "dipole_moment_D": 1.3, "highest_filled_level_eV": -7.99, "orbital_gap_eV": 7.66, "zero_point_energy_kJ_per_mol": 326.9, "entropy_at_298_K_J_per_mol_K": 370, "strongest_harmonic_infrared_bands_[cm⁻¹,km/mol]": [[743, 62], [858, 114], [888, 249], [929, 90], [1275, 119]], "atoms_Å": "Si 0.000 0.000 0.000; C 1.639 -0.864 0.254; H 2.250 -0.335 0.989; H 1.491 -1.885 0.611; H 2.212 -0.913 -0.675; C -0.991 0.028 1.575; H -0.461 0.569 2.361; H -1.182 -0.986 1.931; H -1.954 0.517 1.418; C 0.304 1.733 -0.632; H -0.638 2.258 -0.802; H 0.889 2.314 0.086; H 0.858 1.723 -1.574; O -0.938 -0.849 -1.076; H -0.595 -0.974 -1.959"}}, {"species": "SiMe3", "name": "trimethylsilicon", "formula": "C3H9Si", "spin": "doublet", "⟨S²⟩_in_ωB97M-V": 0.751, "starts_relaxed": {"by the learned potential": 16, "by DFT, until clearly higher": 1}, "in_PBE0-D3(BJ)": {"bonds_to_the_centre": [{"ligand": "Me", "count": 3, "distances_Å": {"Si–C": 1.879}, "bond_order": 0.93, "relaxed_force_constant_N_per_m": 273, "ligand's_intrinsic_charge_e": -0.28}], "angles_degrees": {"C–Si–C": [110]}, "centre's_charge_e": {"intrinsic": 0.85, "Bader": 2.1}, "centre's_intrinsic_spin_population": 0.89, "dipole_moment_D": 0.73, "highest_filled_level_eV": -5.2, "orbital_gap_eV": 3.71, "zero_point_energy_kJ_per_mol": 287.4, "entropy_at_298_K_J_per_mol_K": 337, "strongest_harmonic_infrared_bands_[cm⁻¹,km/mol]": [[725, 30], [860, 192], [1261, 46], [3029, 30], [3112, 22]], "atoms_Å": "Si 0.000 0.000 0.000; C 0.054 0.152 1.872; H -0.564 -0.611 2.349; H 1.072 0.048 2.250; H -0.323 1.133 2.182; C 1.090 1.308 -0.794; H 0.731 2.309 -0.529; H 1.080 1.225 -1.882; H 2.124 1.222 -0.457; C -1.767 0.159 -0.618; H -2.412 -0.603 -0.177; H -2.173 1.140 -0.350; H -1.819 0.059 -1.704"}}, {"species": "OH", "name": "hydroxyl radical", "formula": "HO", "smiles": "[OH]", "spin": "doublet", "⟨S²⟩_in_ωB97M-V": 0.753}], "run_times": ["search over shapes, conformers and spins, with the learned potential OrbMol-v2, 3 runs (2 to 15 atoms): 14 to 23 s each on 4 vCPUs (AMD EPYC, Intel Xeon).", "PBE0-D3(BJ) relaxations and vibrations, in the DFT code, 3 runs (2 to 15 atoms): 5 to 35 s each on 4 vCPUs (AMD EPYC).", "single points in four functionals, with PBE0's charges and bond orders, in the DFT code, 3 runs (2 to 15 atoms): 8 to 58 s each on 4 vCPUs (AMD EPYC).", "CCSD(T) in a triple-zeta basis, and MP2 in a quadruple-zeta one, in the DFT code, 2 runs (13 to 15 atoms): 36 to 43 s each on 16 vCPUs (AMD EPYC).", "CCSD(T) in a triple-zeta basis, and MP2 in a quadruple-zeta one, in the DFT code (2 atoms): 3 s on 4 vCPUs (AMD EPYC).", "PBE0-D3(BJ) single points of the two unrelaxed fragments, in the DFT code (13 atoms): 5 s on 4 vCPUs (AMD EPYC)."]}